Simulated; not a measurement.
{"formula": "HfS3", "space_group": "P2_1/m", "property": "point defect", "of": {"defect": "F on S's site", "site": ["S", "2e", 0.7377, 0.25, 0.4466]}, "method": {"name": "DD-RSH-CAM supercell at one k-point, with the atoms held where r²SCAN+rVV10 left them after a search in PBEsol, and corrected for its size", "program": "VASP 6.6.1, with our DFT code for the band gap and the permittivities, and pydefect 0.10.1 for the correction", "known_error": "Seventeen donors' levels were 0.19 eV from measured ones on average, but the six deeper than 0.1 eV were 0.4 off and the worst 1.7."}, "notes": ["A DX centre isn't ruled out, since the search has missed that deep state of charge −1 in other such donors. Only the nearest neighbours are listed, so longer bonds may be left out.", "A shallow level's depth isn't the hybrid's own, since the model takes its mass and permittivity from the study in r²SCAN.", "The remaining notes are on the crystal's structure and ground state.", "The gap in r²SCAN+rVV10 is typically 20 to 30% too narrow, by our tests."], "caution": "Some of these results are doubtful; see the notes after them.", "values": {"host_band_gap_eV": 2.25, "stable_charges": [1, 0], "further_charges_may_be_stable": true, "transition_levels": [{"charges": "+1/0", "above_valence_band_eV": 2.15, "below_conduction_band_eV": 0.1, "kind": "shallow donor"}]}, "structure": {"cell": {"a": 5.104, "b": 3.596, "c": 8.987, "beta": 97.43}, "sites": [["Hf", "2e", 0.2149, 0.25, 0.3453], ["S", "2e", 0.0302, 0.25, 0.8277], ["S", "2e", 0.6233, 0.25, 0.8301], ["S", "2e", 0.7377, 0.25, 0.4466]], "relaxed_in": "r²SCAN+rVV10", "starting_structure": "a calculated one from the Materials Project"}, "ground_state": {"method": "r²SCAN+rVV10", "program": "our DFT code", "energy_above_hull_meV_per_atom": 0, "magnetic_order": "none"}, "notes_on_the_results": {"notes": ["Charges from +1 to −1 were calculated, in a supercell of 48 atoms whose images lie 9.7 Å apart. There, at one k-point, VASP relaxed ten defect structures with PBEsol, and then, with r²SCAN+rVV10, the best at each charge that the defect held. A relaxation stops, often at its first step in the second functional, once it is predicted to gain under 4 meV more in the first or 8 meV in the second, and that gain is counted. One that runs out of steps may have up to 50 meV left. The size correction (after Kumagai and Oba) uses a static permittivity of 5.8 to 14.6 by axis. Of three sites it is on the one that is lowest at a charge of +1, by 0.66 and 0.67 eV in PBEsol. Its other charges were started only there, and on another site its levels may differ.", "VASP then ran DD-RSH-CAM on two of the defect's structures and on the perfect cell, with the atoms held. Those are the states that were stable in r²SCAN or might become so, and the hybrid hasn't tested any other charge. The valence-band top is the perfect cell's highest level, moved by r²SCAN's step from its k-point to the true top, and the gap of 2.3 eV is DD-RSH-CAM's by our DFT code. These values leave out spin–orbit coupling, which hardly changes the ground state's gap. DD-RSH-CAM's share of exact exchange falls from 100% at short range to 15% at long range, which is the inverse of the crystal's electronic permittivity, and is half way between at 0.4 Å. Where a band edge is made of d levels whose shell isn't full, DD-RSH-CAM's gap can be far too wide: by 1 to 3 eV in the monoxides from MnO to NiO (Liu et al., 2020, J. Phys.: Condens. Matter 32, 015502). In our tests it is 0.7 eV too wide in TiO₂, whose shell is empty, and in LiCoO₂, whose cobalt has no moment, it is 6.5 eV where HSE06 gives 4.2.", "As the Fermi level rises through the gap, the defect's charge goes from +1 to 0. (+1/0) is shallow: no deeper state of its electron was found, and a hydrogen-like model with a calculated band mass of 0.66 free-electron masses binds it by roughly 0.1 eV. No negative state was found to be stable in the gap.", "Counting from the valence-band top, the study from r²SCAN+rVV10's energies, in HSE06's gap of 2.0 eV, has (+1/0) shallow, about 0.1 eV from its own band's edge by a hydrogen-like model.", "At a charge of +1, it has 2 Hf at 2.22 Å, where S had 4 Hf at 2.58 to 2.71 Å, and lies 0.5 Å off the site.", "In DD-RSH-CAM some of the charge is in a band at a charge of 0, so that state is left out.", "These further numbers aren't settled. A state at a charge of 0 isn't counted, since some of the charge is in a band. If it is counted, then by DD-RSH-CAM's own states, at +1 and 0, (+1/0) lies 0.07 eV below the conduction-band bottom. The energy of so spread an electron depends on the cell. At its one k-point, the perfect crystal's lowest empty level lies 0.33 eV above the conduction-band bottom, and the electron gains up to 0.27 eV by exchange with itself."]}, "run_times": {"this_property": ["Our DFT code, r²SCAN DFPT permittivity and Born charges with their ground state (8 atoms, 96 k-points, 640-point k-mesh for the field's response in a reduced basis): 5.2 min on 16 vCPUs (AMD EPYC).", "Our DFT code, RPA@r²SCAN dielectric matrix at one q-point with its ground state (8 atoms, 4 k-points, 682 empty bands, 150 eV screening cutoff): 16 s on 16 vCPUs (AMD EPYC).", "Our DFT code, DD-RSH-CAM single point (8 atoms, 96 k-points): 88 s on 16 vCPUs (AMD EPYC).", "Our DFT code, DD-RSH-CAM's screened stand-in single point with band energies (8 atoms, 96 k-points, bands at 4 k-points): 2.1 min on 16 vCPUs (AMD EPYC).", "Our DFT code, r²SCAN single point, 2 runs (8 atoms): 3 s (60 k-points) and 7 s (252 k-points) on 4 vCPUs (AMD EPYC).", "Our DFT code, r²SCAN single point with band energies, 4 runs (8 atoms): from 4 s (60 k-points, bands at 11 k-points) to 10 s (120 k-points, bands at 4 k-points) on 4 vCPUs, summing to 27 s.", "Our DFT code, HSE06 single point with band energies (8 atoms, 96 k-points, bands at 4 k-points): 96 s on 16 vCPUs (Intel Xeon).", "Our DFT code, r²SCAN DFPT Γ-point phonons, permittivity and Born charges with their ground state (8 atoms, 96 k-points, 640-point k-mesh for the field's response in a reduced basis): 3.9 min on 16 vCPUs (AMD EPYC).", "pydefect, finite-size charge corrections, 10 runs: 2 to 3 s each on 4 vCPUs (Intel Xeon), summing to 22 s.", "Its runs, timed or not, include those on the perfect crystal, and the semilocal search for the defect's structures."]}}